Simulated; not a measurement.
{"formula": "BeF2", "space_group": "P6_222", "property": "Raman spectrum", "method": {"name": "harmonic modes at Γ, from force constants, Born charges and Raman tensors by perturbation theory in r²SCAN, with Placzek's formula for a powder's areas at 532 nm and 300 K, off resonance", "program": "The DFT code, with our own scripts for the modes, their symmetries and their areas", "known_error": "In our tests on 40 insulators, half of 110 measured Raman lines were met within 1.4%, and nine in ten within 7%; none of those crystals had an imaginary mode at Γ."}, "notes": ["Strongest means of largest area. Widths aren't calculated, and a narrow line may stand taller.", "Only a few kinds of bond are examined in naming a mode's motion, so it may also stretch others.", "Stability away from Γ wasn't calculated.", "The remaining notes are on the crystal's structure and ground state.", "A real form can lie above another if it is made at high pressure or temperature. DFT can also misrank two forms, as r²SCAN puts rutile above anatase, and hcp Co above bcc.", "The gap of a halide in r²SCAN is typically 25 to 35% too narrow, by our tests."], "caution": "Some of these results are doubtful; see the notes after them.", "structure": {"cell": {"a": 4.862, "c": 5.33}, "sites": [["Be", "3c", 0.5, 0, 0], ["F", "6j", 0.2093, 0.4186, 0.5]], "relaxed_in": "r²SCAN", "starting_structure": "a calculated one from the Materials Project"}, "values": {"lines_allowed_by_symmetry": 9, "strongest_line_cm-1": null, "strongest_line_percent_of_area": null, "strongest_line_efficiency_1e-9_per_cm_per_sr": null, "total_efficiency_1e-9_per_cm_per_sr": null, "lines": [{"frequency_cm-1": 37, "symmetry": "E1", "area_percent_of_strongest": null, "kinetic_energy_and_motion": "F 98%"}, {"frequency_cm-1": 178, "symmetry": "E2", "area_percent_of_strongest": null, "kinetic_energy_and_motion": "F 98%"}, {"frequency_cm-1": 286, "symmetry": "E2", "area_percent_of_strongest": null, "kinetic_energy_and_motion": "F 100%"}, {"frequency_cm-1": 324, "symmetry": "A1", "area_percent_of_strongest": null, "kinetic_energy_and_motion": "F 100%"}, {"frequency_cm-1": 370, "symmetry": "E1", "area_percent_of_strongest": null, "kinetic_energy_and_motion": "F 74%, Be 26%"}, {"frequency_cm-1": 608, "symmetry": "E2", "area_percent_of_strongest": null, "kinetic_energy_and_motion": "F 70%, Be 30%"}, {"frequency_cm-1": 778, "symmetry": "E1", "area_percent_of_strongest": null, "kinetic_energy_and_motion": "Be 59%, F 41%; stretches Be–F"}, {"frequency_cm-1": 820, "symmetry": "E1", "area_percent_of_strongest": null, "kinetic_energy_and_motion": "Be 95%; stretches Be–F"}, {"frequency_cm-1": 890, "symmetry": "E2", "area_percent_of_strongest": null, "kinetic_energy_and_motion": "Be 68%, F 32%; stretches Be–F"}], "optical_modes_by_where_symmetry_allows_them": {"Raman": "A1 + 4E2", "infrared": "2A2", "Raman and infrared": "4E1", "neither Raman nor infrared": "3B1 + 2B2"}, "mean_electronic_permittivity": 1.71}, "ground_state": {"method": "r²SCAN", "program": "dft", "energy_above_hull_meV_per_atom": 10, "magnetic_order": "none"}, "notes_on_the_results": {"notes": ["Its lines under 50 cm⁻¹ aren't counted among the strongest, in the shares or in the efficiencies. They lie close to the laser's own line, and their areas go nearly as the inverse square of an unsure frequency. As calculated, and in percent of the strongest line above 50 cm⁻¹, the area is 96 at 37 cm⁻¹.", "By the unsettled areas, the line of largest area above 50 cm⁻¹, at 324 cm⁻¹ and of symmetry A1, has an efficiency of 3.18 × 10⁻⁹ per cm and steradian, and 90% of the area of all the transverse lines above 50 cm⁻¹. Together, they have 3.52 × 10⁻⁹ per cm and steradian.", "No strongest line or area counts as a value, since the structure is unstable as calculated.", "In the vibration at 324 cm⁻¹, with the largest move of an atom taken as 0.1 Å, the first-order changes of length include +0.02 Å for Be–F (1.54 Å long).", "An imaginary frequency means that in r²SCAN the crystal would distort along that vibration. Moving the atoms along the vibration at 61i cm⁻¹ would lower the space group to P3_221.", "Polar modes are given at their transverse frequencies, with only the Raman area that is scattered within about 15 cm⁻¹ of those. Their longitudinal and oblique waves scatter at other frequencies, up to 987 cm⁻¹, and are left out of the lines, the total and the shares.", "An imaginary mode, B1 at 61i cm⁻¹, isn't Raman-active, and so isn't among the lines.", "The remaining notes are on the crystal's structure and ground state.", "The crystal lies 10 meV per atom above another structure of this formula, a measured one (COD 4324085) in space group P3_121."]}, "run_times": {"this_property": ["r²SCAN DFPT Γ-point phonons, permittivity and Born charges with their ground state (9 atoms, 5×5×5 k-mesh, further k-points of its own for the field's response): 8 s on 16 vCPUs (AMD EPYC).", "r²SCAN DFPT Raman tensors and χ⁽²⁾ with their ground state (9 atoms, 48 k-points, 4×4×4 k-mesh for the density and further k-points of its own for the field's response): 9 s on 16 vCPUs (Intel Xeon).", "Together these used 4.5 vCPU-minutes."]}}